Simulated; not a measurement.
{"material": "amorphous SiO₂/largely crystalline HfO₂ with an oxide layer of 50% B and 50% Dy", "family": "dipole layers between amorphous silica and largely crystalline hafnia", "design": {"dopant": "B", "codopant": "Dy", "share": 50}, "added_cations_1e14_per_cm2": {"B": 3.63, "Dy": 3.63}, "method": "Learned potentials made this structure. NEP89 quenched the two films, and PET-MAD relaxed them, and then, with every mass set to 25 u, melted the middle of the stack at 5000 K, held it at 3200 K for 4.5 ps, cooled it to 1400 K in 9 ps and then to 100 K, and relaxed it. r²SCAN in our DFT code at 500 eV (PAW, Γ point, dipole correction) then relaxed it for up to 12 steps, towards 0.12 eV/Å. Atoms tagged 0 stayed where the potentials put them, and those tagged 2 moved as one body. The undoped stacks' and crystalline oxides' values were calculated beforehand in our DFT code, with the same PAW files. A threshold shift is the vacuum step of a blank, which is the same stack with a layer of HfO₂, less this stack's. The learned potential is poor for open 4f shells, so it melted Y in place of Dy, and only the DFT relaxation tells the two apart. There Dy is trivalent, with its 4f electrons held in the core, so their levels are left out of the gap.", "check_against_measurements": "This method missed its check: for six elements, differences between mean shifts were 0.32 V off, where 0.25 was allowed and predicting no change gives 0.44. That supports a large change's direction, and not its size. The other quantities are unchecked. No measured shift was compared for B. Measured with Dy alone, in other stacks: about −0.25 V from a 1 nm cap, of which an unknown share reached the interface (Van Elshocht et al., Journal of Vacuum Science and Technology B 27, 209, 2009).", "limits": "There is no silicon channel, gate metal or fixed charge, and the layer was put at the interface by hand. The potentials have no explicit long-range electrostatics. PET-MAD's energies favour large dipoles more than r²SCAN's do, so it probably exaggerates differences between layers. The slab's free faces can set its gap. The melt's height is fixed by an assumed volume for each oxide, which the added thickness mostly repeats.", "note": "This is one small glass. Its step scatters from glass to glass by 0.6 to 1.2 V, depending on the layer, so only the mean of many is a prediction. A state's shares are as our DFT code divides it among the atoms, and another division would give other shares.", "caution": "Some of these results are doubtful; see the notes after them.", "zero_of_the_shifts": "The blank only adds HfO₂ to HfO₂, which should shift nothing, yet its vacuum step lies 0.26 ± 0.05 V from that of the stack with no layer, for an unknown cause. So the zero of these shifts is unsure by about that much, and those from the blank were mostly more negative than the measured ones.", "threshold_shift_of_all_cells_V": {"mean": -0.361, "standard_error": 0.077, "cells": 128, "mean_from_the_stack_with_no_layer": -0.097}, "r2SCAN": {"vacuum_step_hafnia_less_silica_eV": -0.982, "slab_gap_eV": 4.447, "highest_filled_state_shares": {"O": 0.95, "Si": 0.0, "Hf": 0.05, "B": 0.0, "Dy": 0.0}, "lowest_empty_state_shares": {"O": 0.51, "Si": 0.02, "Hf": 0.28, "B": 0.02, "Dy": 0.17}, "threshold_shift_V": -0.479, "largest_force_left_eV_per_angstrom": 0.1, "dopants": {"B": {"effective_coordination_number": 3.17, "oxygen_bond_angstrom": 1.391, "share_of_its_oxygens_on_Si": 0.62, "share_of_its_oxygens_on_Hf": 0.54}, "Dy": {"effective_coordination_number": 5.09, "oxygen_bond_angstrom": 2.263, "share_of_its_oxygens_on_Si": 0.5, "share_of_its_oxygens_on_Hf": 0.55}}, "Si_O_Si_bridges": 41, "oxygens_on_one_Si": 14, "O_O_bonds": 0}, "structure_from_the_learned_potentials": {"cell_angstrom": [10.5, 10.5, 29.0], "elements": "O Si O O O O O O O O O O O Si Si Si O O Si Si O O O O Si Si O Si Si O Si O Si O O O O Si O Si Si O O O Si O O O O O Si O O O O O O O Si O Si O Si O O Si Si Si Si O O O Hf O O Hf Hf O O O O O O O O O O O O Hf O O O Hf O Hf O O O O O O Hf O Hf O O Hf Hf Hf O O Hf O O O Hf Hf O O O O Hf O Hf Hf O Hf O Hf O Hf O O Hf Hf O O O Hf O O O Hf B Dy B O O O Dy O Dy B B O O O O O O O O Dy", "tags": "01100111000100001100110111110001100100111000001010010110000111100011001111121122222111212221111211212221112211212222112211212122112221122211121211111111111111111111", "positions_angstrom": [[9.02, 7.674, 6.13], [8.36, 6.33, 13.301], [3.125, 7.497, 10.853], [6.569, 7.898, 8.74], [5.704, 0.952, 7.782], [1.252, 8.844, 15.045], [7.13, 5.518, 12.716], [2.493, 1.502, 10.108], [7.184, 9.766, 6.192], [5.627, 4.313, 5.564], [6.888, 3.154, 7.449], [3.128, 3.054, 12.072], [9.786, 10.264, 6.09], [10.114, 6.482, 6.468], [3.222, 9.884, 6.41], [6.782, 3.162, 5.821], [9.385, 6.502, 12.025], [2.813, 8.286, 13.377], [4.653, 4.762, 6.83], [9.652, 3.538, 6.105], [5.713, 5.972, 10.456], [0.527, 7.426, 10.418], [3.261, 10.345, 7.962], [5.896, 2.337, 9.859], [5.679, 5.582, 12.021], [1.97, 7.876, 9.792], [1.854, 9.487, 9.811], [9.834, 7.926, 11.37], [9.175, 4.836, 8.727], [6.327, 1.685, 5.33], [5.993, 0.391, 6.258], [6.725, 10.252, 9.979], [10.487, 9.417, 14.113], [0.166, 2.249, 5.963], [3.303, 5.57, 6.405], [0.32, 2.798, 12.778], [5.41, 5.811, 7.796], [2.508, 6.942, 6.822], [10.452, 0.518, 14.06], [7.03, 1.104, 13.74], [7.612, 9.012, 9.397], [2.224, 7.022, 8.415], [3.272, 8.268, 6.33], [9.987, 6.098, 8.06], [8.67, 9.215, 6.621], [1.891, 0.118, 5.789], [8.525, 8.521, 10.661], [4.352, 3.371, 7.666], [9.343, 9.036, 15.229], [10.084, 5.055, 5.658], [0.534, 0.724, 6.492], [9.876, 4.415, 10.094], [1.067, 7.062, 6.111], [10.359, 8.83, 12.624], [7.973, 2.22, 14.467], [8.748, 9.251, 8.242], [8.274, 3.358, 5.249], [9.363, 3.619, 7.688], [5.638, 2.512, 8.255], [7.07, 1.211, 12.105], [6.087, 1.002, 10.826], [4.688, 6.628, 12.745], [1.048, 1.681, 13.629], [4.597, 10.316, 5.69], [0.81, 0.624, 8.122], [6.348, 6.304, 8.996], [3.146, 1.494, 11.613], [3.139, 7.012, 12.41], [2.168, 0.381, 9.012], [7.698, 5.417, 8.991], [4.581, 0.746, 11.44], [3.75, 3.904, 14.269], [10.432, 8.357, 17.038], [9.574, 6.528, 16.232], [7.086, 8.566, 20.119], [1.947, 0.72, 23.318], [1.916, 9.63, 19.514], [0.271, 3.465, 20.161], [3.696, 7.118, 23.75], [3.696, 9.925, 23.691], [7.195, 9.927, 23.699], [7.198, 1.869, 23.749], [3.696, 4.676, 23.696], [2.318, 0.871, 18.815], [9.38, 5.365, 14.15], [3.465, 6.08, 19.176], [8.936, 4.723, 21.742], [8.796, 7.943, 18.114], [8.945, 7.444, 21.935], [8.946, 0.722, 23.321], [5.445, 9.971, 21.737], [3.771, 2.608, 16.487], [2.919, 5.896, 16.274], [5.541, 9.799, 19.579], [0.194, 8.81, 20.172], [1.947, 5.97, 23.323], [7.927, 7.76, 13.805], [4.958, 9.136, 17.793], [8.935, 9.971, 21.737], [7.188, 3.465, 20.14], [7.194, 4.678, 23.704], [5.445, 4.722, 21.742], [5.448, 0.721, 23.322], [8.779, 3.064, 17.967], [5.432, 5.099, 19.417], [3.704, 8.908, 20.086], [3.696, 1.866, 23.749], [0.197, 3.307, 22.223], [2.367, 3.985, 15.918], [1.767, 4.882, 19.605], [1.944, 4.718, 21.74], [1.314, 2.273, 15.132], [3.698, 8.556, 22.22], [1.947, 2.192, 21.931], [5.446, 7.443, 21.937], [1.944, 9.967, 21.736], [3.655, 7.313, 17.448], [9.092, 4.466, 19.541], [0.194, 9.926, 23.688], [0.197, 7.118, 23.749], [1.811, 8.263, 17.924], [10.171, 10.079, 17.945], [0.197, 8.555, 22.219], [7.523, 0.37, 19.211], [7.196, 3.312, 22.226], [8.869, 9.418, 19.497], [7.198, 7.12, 23.751], [3.697, 3.307, 22.222], [2.03, 3.754, 17.942], [6.959, 2.153, 18.56], [0.198, 1.867, 23.748], [8.945, 5.972, 23.326], [5.449, 2.194, 21.937], [7.468, 5.676, 18.984], [7.416, 6.553, 17.109], [5.447, 5.971, 23.327], [8.946, 2.195, 21.935], [0.195, 4.676, 23.694], [0.072, 5.774, 19.098], [3.563, 2.364, 18.48], [3.681, 3.634, 20.072], [1.946, 7.441, 21.933], [0.195, 4.442, 15.839], [7.196, 8.561, 22.223], [2.632, 8.574, 14.686], [5.56, 10.08, 15.888], [7.868, 8.764, 14.826], [5.519, 1.336, 14.296], [2.09, 5.824, 12.596], [2.214, 0.847, 12.799], [0.391, 4.694, 11.883], [7.072, 8.365, 15.948], [9.542, 2.508, 15.927], [3.974, 3.713, 12.949], [9.893, 5.474, 15.447], [6.566, 1.466, 16.727], [5.482, 6.479, 17.753], [7.317, 10.056, 14.3], [5.158, 4.092, 12.364], [7.187, 4.961, 16.003], [5.476, 3.651, 18.087], [3.596, 8.669, 15.62], [5.114, 1.226, 19.189], [5.776, 3.249, 15.588]]}, "structure_after_r2SCAN": {"cell_angstrom": [10.5, 10.5, 29.0], "elements": "O Si O O O O O O O O O O O Si Si Si O O Si Si O O O O Si Si O Si Si O Si O Si O O O O Si O Si Si O O O Si O O O O O Si O O O O O O O Si O Si O Si O O Si Si Si Si O O O Hf O O Hf Hf O O O O O O O O O O O O Hf O O O Hf O Hf O O O O O O Hf O Hf O O Hf Hf Hf O O Hf O O O Hf Hf O O O O Hf O Hf Hf O Hf O Hf O Hf O O Hf Hf O O O Hf O O O Hf B Dy B O O O Dy O Dy B B O O O O O O O O Dy", "tags": "01100111000100001100110111110001100100111000001010010110000111100011001111121122222111212221111211212221112211212222112211212122112221122211121211111111111111111111", "positions_angstrom": [[9.02, 7.674, 6.13], [8.252, 6.207, 13.171], [3.02, 7.361, 10.849], [6.569, 7.898, 8.74], [5.704, 0.952, 7.782], [1.11, 8.693, 15.003], [7.004, 5.361, 12.676], [2.512, 1.511, 10.084], [7.184, 9.766, 6.192], [5.627, 4.313, 5.564], [6.888, 3.154, 7.449], [3.053, 2.797, 12.274], [9.786, 10.264, 6.09], [10.114, 6.482, 6.468], [3.222, 9.884, 6.41], [6.782, 3.162, 5.821], [9.243, 6.42, 11.876], [2.596, 8.095, 13.312], [4.653, 4.762, 6.83], [9.652, 3.538, 6.105], [5.684, 6.03, 10.437], [0.442, 7.464, 10.338], [3.261, 10.345, 7.962], [5.872, 2.329, 9.851], [5.571, 5.513, 11.953], [1.925, 7.86, 9.787], [1.898, 9.479, 9.82], [9.744, 7.864, 11.312], [9.175, 4.836, 8.727], [6.327, 1.685, 5.33], [5.993, 0.391, 6.258], [6.696, 10.253, 9.897], [10.364, 9.297, 14.073], [0.166, 2.249, 5.963], [3.303, 5.57, 6.405], [0.199, 2.52, 12.536], [5.41, 5.811, 7.796], [2.508, 6.942, 6.822], [10.392, 0.402, 14.056], [6.976, 0.984, 13.638], [7.593, 9.016, 9.372], [2.224, 7.022, 8.415], [3.272, 8.268, 6.33], [9.987, 6.098, 8.06], [8.67, 9.215, 6.621], [1.891, 0.118, 5.789], [8.453, 8.536, 10.659], [4.352, 3.371, 7.666], [9.198, 8.917, 15.15], [10.084, 5.055, 5.658], [0.534, 0.724, 6.492], [9.877, 4.379, 10.073], [1.067, 7.062, 6.111], [10.266, 8.724, 12.59], [7.918, 2.069, 14.417], [8.748, 9.251, 8.242], [8.274, 3.358, 5.249], [9.363, 3.619, 7.688], [5.638, 2.512, 8.255], [7.076, 1.173, 12.019], [6.066, 0.969, 10.77], [4.573, 6.506, 12.741], [0.992, 1.494, 13.433], [4.597, 10.316, 5.69], [0.81, 0.624, 8.122], [6.348, 6.304, 8.996], [3.123, 1.332, 11.595], [3.015, 6.834, 12.382], [2.168, 0.381, 9.012], [7.698, 5.417, 8.991], [4.572, 0.636, 11.374], [3.913, 3.909, 14.212], [10.369, 8.131, 16.901], [9.562, 6.36, 16.028], [6.969, 8.315, 19.898], [1.829, 0.444, 23.094], [1.78, 9.42, 19.319], [0.162, 3.205, 19.933], [3.578, 6.842, 23.526], [3.578, 9.649, 23.467], [7.077, 9.651, 23.474], [7.08, 1.593, 23.525], [3.579, 4.4, 23.472], [2.23, 0.637, 18.571], [9.322, 5.224, 13.95], [3.372, 5.825, 19.003], [8.819, 4.447, 21.518], [8.693, 7.74, 17.916], [8.827, 7.168, 21.711], [8.828, 0.446, 23.097], [5.327, 9.695, 21.513], [3.717, 2.4, 16.275], [2.821, 5.749, 16.128], [5.437, 9.572, 19.378], [0.083, 8.518, 19.966], [1.829, 5.694, 23.099], [7.839, 7.631, 13.686], [4.896, 8.908, 17.595], [8.818, 9.695, 21.513], [7.067, 3.233, 19.92], [7.076, 4.402, 23.48], [5.328, 4.446, 21.518], [5.33, 0.445, 23.098], [8.685, 2.826, 17.75], [5.362, 4.839, 19.218], [3.583, 8.669, 19.847], [3.578, 1.59, 23.524], [0.079, 3.031, 21.999], [2.361, 3.83, 15.732], [1.674, 4.628, 19.387], [1.826, 4.442, 21.516], [1.359, 2.174, 14.862], [3.58, 8.28, 21.996], [1.829, 1.916, 21.707], [5.329, 7.167, 21.713], [1.826, 9.691, 21.511], [3.576, 7.127, 17.335], [8.996, 4.226, 19.327], [0.076, 9.65, 23.464], [0.079, 6.842, 23.524], [1.728, 8.027, 17.776], [10.142, 9.856, 17.835], [0.079, 8.279, 21.995], [7.436, 0.143, 19.058], [7.079, 3.036, 22.002], [8.764, 9.181, 19.322], [7.08, 6.844, 23.527], [3.579, 3.031, 21.998], [1.948, 3.52, 17.716], [6.878, 1.895, 18.364], [0.08, 1.591, 23.524], [8.827, 5.696, 23.102], [5.331, 1.918, 21.713], [7.395, 5.452, 18.785], [7.298, 6.403, 16.952], [5.33, 5.695, 23.102], [8.829, 1.919, 21.71], [0.077, 4.4, 23.47], [-0.02, 5.52, 18.876], [3.481, 2.112, 18.252], [3.578, 3.362, 19.853], [1.828, 7.165, 21.709], [0.129, 4.245, 15.608], [7.078, 8.285, 21.999], [2.477, 8.409, 14.615], [5.412, 9.912, 15.69], [7.751, 8.636, 14.704], [5.453, 1.238, 14.126], [2.004, 5.606, 12.563], [2.103, 0.565, 12.63], [0.227, 4.54, 11.94], [6.928, 8.229, 15.792], [9.573, 2.281, 15.774], [3.971, 3.609, 12.896], [9.837, 5.295, 15.258], [6.435, 1.202, 16.566], [5.39, 6.248, 17.593], [7.214, 9.917, 14.14], [4.975, 4.02, 12.056], [7.167, 4.845, 15.813], [5.418, 3.43, 17.855], [3.469, 8.521, 15.502], [5.028, 0.999, 18.986], [5.768, 3.094, 15.478]]}, "notes_on_the_results": {"known_limit": "Where our DFT code holds a lanthanide's 4f shell in the core, it uses pslibrary's PAW files with an added f projector. That projector was set by agreement with VASP, so a repeat in VASP isn't wholly independent. "}, "run_times": ["melt and quench of 2 cells with the learned potential PET-MAD, 64 runs (164 atoms): 2,063 to 5,415 s each on 4 vCPUs (AMD EPYC, Intel Xeon).", "r²SCAN relaxation in our DFT code, 128 runs (164 atoms): 121 to 945 s each on 16 vCPUs (AMD EPYC, Intel Xeon).", "HSE06 single point in our DFT code, 4 runs (164 atoms): 488 to 1,310 s each on 16 vCPUs (AMD EPYC, Intel Xeon)."]}